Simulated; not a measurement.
{"formula": "Li2Sr4Si4ON8", "space_group": "P4/mnc", "property": "band gap", "method": {"name": "HSE06, without phonons or spin–orbit coupling, but for the values that name the coupling", "program": "dft", "known_error": "In our tests on 150 semiconductors to which it gave 1 to 4 eV, HSE06 missed the measured gap by 0.3 eV on average, and was up to about 1 eV too narrow in ionic ones."}, "values": {"band_gap_eV": 3.66, "gap_type": "direct", "valence_top_at": "Γ", "conduction_bottom_at": "Γ", "least_direct_gap_eV": 3.66, "band_gap_with_spin_orbit_eV": 3.66}, "structure": {"cell": {"a": 9.322, "c": 5.567}, "sites": [["Li", "4e", 0, 0, 0.3171], ["Sr", "8h", 0.0551, 0.2654, 0], ["Si", "8h", 0.2697, 0.6207, 0], ["O", "2a", 0, 0, 0], ["N", "8g", 0.1751, 0.6751, 0.25], ["N", "8h", 0.296, 0.4377, 0]], "relaxed_in": "r²SCAN", "starting_structure": "a calculated one from the Open Quantum Materials Database"}, "ground_state": {"method": "r²SCAN", "program": "dft", "energy_above_hull_meV_per_atom": 0, "band_gap_eV": 2.87, "magnetic_order": "none"}, "notes_on_the_results": {"notes": ["Spin–orbit coupling doesn't change the gap in r²SCAN on this structure, and so is taken not to change HSE06's."]}, "run_times": {"this_property": ["HSE06 single point with band energies (38 atoms, 36 k-points, bands at 4 k-points): 63 s on 16 vCPUs (Intel Xeon).", "r²SCAN+SOC single point with band energies (38 atoms, 24 k-points, with a search for the band edges over many further k-points): 56 s on 16 vCPUs (Intel Xeon).", "Together these used 32 vCPU-minutes.", "Of these, the runs added for a study of the band edges with spin–orbit coupling (methods run: r²SCAN+SOC) used 15 vCPU-minutes.", "A calculation may also rest on runs that weren't added for it."]}}